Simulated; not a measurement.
{"formula": "AgNb3O8", "space_group": "Ibam", "property": "surface energy and band edges", "of": {"face": "(0 1 1)", "termination": "O, with O at 0.77 Å beneath it as cut"}, "method": {"name": "r²SCAN on a slab, with HSE06 for the band edges that are marked so", "program": "dft", "known_error": "In our tests on ten faces, ionisation energies were on average 0.4 eV off in HSE06 and 0.8 in r²SCAN, and up to 1.1 and 1.7 too low (MgO), and seven faces' affinities 0.3 and 0.4 eV off on average, and up to 0.9 and 1.2; the surface energy is untested."}, "notes": ["The cut isn't flat, but goes round some atoms.", "The cut breaks 17.3 Nb–O (2.08 to 2.37 Å) and 8.6 Ag–O (2.48 to 2.73 Å) bonds per nm², for the two new faces together.", "The slab is bare and stoichiometric. A learned potential (PET-OMat) chose its cut and starting positions, from which r²SCAN relaxed it, with its middle held. A reconstruction may have been missed.", "The remaining notes are on the crystal's structure and ground state.", "The measured crystal that matches it was made under high pressure, and may be only metastable at normal pressure.", "A real form can lie above another if it is made at high pressure or temperature. DFT can also misrank two forms, as r²SCAN puts rutile above anatase, and hcp Co above bcc.", "r²SCAN puts Cu's and Ag's filled d levels too high, so such a compound's gap is typically 0.8 to 1.5 eV too narrow, and can close."], "caution": "Some of these results are doubtful; see the notes after them.", "values": {"surface_energy_J_per_m2": 0.85, "ionisation_energy_eV": 7.48, "electron_affinity_eV": 5.57, "ionisation_energy_hse06_eV": 8.37, "electron_affinity_hse06_eV": 5.33, "gap_at_face_eV": 1.9, "tensile_surface_stress_averaged_over_directions_N_per_m": 3.1, "outer_atoms_move_out_from_slab_middle_A": {"O": 0.2}}, "structure": {"cell": {"a": 7.396, "b": 10.359, "c": 7.048}, "sites": [["Ag", "4a", 0, 0, 0.25], ["Nb", "4b", 0.5, 0, 0.25], ["Nb", "8j", 0.2453, 0.2338, 0], ["O", "8j", 0.0124, 0.1684, 0], ["O", "8j", 0.1097, 0.5744, 0], ["O", "16k", 0.1924, 0.3581, 0.1994]], "relaxed_in": "r²SCAN", "starting_structure": "a measured one from the Crystallography Open Database", "slab": {"atoms": 72, "thickness_A": 17.5, "surface_cell": {"a": 7.28, "b": 7.28, "gamma": 118.9}}}, "ground_state": {"method": "r²SCAN", "program": "dft", "energy_above_hull_meV_per_atom": 9, "magnetic_order": "none"}, "notes_on_the_results": {"notes": ["Relaxing moves O atoms by up to 1.1 Å, so the values are of a face that has rearranged, and may no longer end as it was cut.", "Another cut of this face gives 0.9 J/m².", "The remaining notes are on the crystal's structure and ground state.", "The crystal lies 9 meV per atom above another structure of this formula, one built by analogy with a form of AgTa₃O₈, in space group P2_1/c."]}, "run_times": {"this_property": ["The learned potential PET-OMat, first guess at the structure, which DFT may not use (24 atoms): 11 s on 4 vCPUs (AMD EPYC).", "The learned potential PET-OMat, screening and relaxations of candidate slabs, 4 runs: from 3.4 min (at most 128 atoms, 1 face) to 14 min (at most 128 atoms, 12 faces) on 16 vCPUs, summing to 28 min.", "r²SCAN relaxation in a fixed cell, 2 runs (48 atoms, 9 k-points, cell with vacuum): 55 s (7 steps) and 88 s (9 steps) on 4 vCPUs (Intel Xeon 6975P-C).", "r²SCAN relaxation in a fixed cell (72 atoms, 9 k-points, cell with vacuum, 9 steps): 5 s on one H100 GPU.", "r²SCAN single point, 6 runs: from 9 s (24 atoms, 45 k-points) to 65 s (48 atoms, 9 k-points, cell with vacuum) on 4 vCPUs, summing to 3.3 min.", "r²SCAN relaxation in a fixed cell, 5 runs (9 k-points, cell with vacuum): from 24 s (48 atoms, 8 steps) to 2.1 min (72 atoms, 16 steps) on 16 vCPUs (Intel Xeon), summing to 5.9 min.", "r²SCAN single point, 7 runs (cell with vacuum): from 14 s (48 atoms, 9 k-points) to 27 s (72 atoms, 9 k-points) on 16 vCPUs, summing to 2.1 min.", "r²SCAN single point, 3 runs (48 atoms, 4 k-points, cell with vacuum): 27 to 31 s each on 4 vCPUs (Intel Xeon), summing to 87 s.", "r²SCAN single point with band energies, 4 runs (9 k-points, cell with vacuum): from 24 s (72 atoms, bands at 20 k-points) to 78 s (96 atoms, bands at 20 k-points) on 16 vCPUs, summing to 2.5 min.", "r²SCAN single point with band energies, 2 runs (24 atoms, bands at 1 k-point): 11 s (3×3×3 k-mesh) and 14 s (45 k-points) on 4 vCPUs (Intel Xeon).", "HSE06 single point with band energies (24 atoms, 45 k-points, bands at 2 k-points): 27 s on 16 vCPUs (Intel Xeon).", "HSE06 single point, 4 runs (4 k-points, cell with vacuum): from 36 s (48 atoms) to 52 s (72 atoms) on 16 vCPUs, summing to 2.9 min.", "Together these used 12 vCPU-hours and 5 s of an H100.", "These runs were for 4 cuts of its faces together."]}}